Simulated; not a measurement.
{"formula": "CePt3Si", "space_group": "P4mm", "property": "electric field gradients and quadrupole couplings", "method": {"name": "r²SCAN", "program": "dft", "known_error": "These runs use the DFT code's usual PAW data, as the ground state did."}, "notes": ["The gradients are for atoms at rest. Vzz is the tensor's principal value of largest size. A site's number counts its element's sites in the structure's order.", "Spin–orbit coupling is left out, which can move the gradients at and beside Ce and Pt. In our tests it moved some heavy elements' by next to nothing, and Bi's in Bi₂Se₃ by over half.", "The remaining notes are on the crystal's structure and ground state.", "r²SCAN leaves the 4f electron of trivalent Ce at the Fermi level, which can make an insulator a metal. A partly filled 4f shell has several states in r²SCAN, and a calculation can end in one that is up to 0.1 eV per atom above the lowest.", "r²SCAN can give a metal moments that are too large, or that the real one lacks, and can choose the wrong order."], "caution": "Some of these results are doubtful; see the notes after them.", "values": {"sites": {"Ce": {"Vzz_1e21_V_per_m2": null}, "Pt1": {"Vzz_1e21_V_per_m2": -27.7, "asymmetry": 0.0, "Vzz_axis": "along c (towards a neighbouring Si)"}, "Pt2": {"Vzz_1e21_V_per_m2": -4.84, "asymmetry": 0.3, "Vzz_axis": "at right angles to c"}, "Si": {"Vzz_1e21_V_per_m2": -1.79, "asymmetry": 0.0}}}, "structure": {"cell": {"a": 4.091, "c": 5.48}, "sites": [["Ce", "1a", 0, 0, 0], ["Pt", "1b", 0.5, 0.5, 0.1402], ["Pt", "2c", 0.5, 0, 0.4946], ["Si", "1b", 0.5, 0.5, 0.7203]], "relaxed_in": "r²SCAN", "starting_structure": "a calculated one from the Materials Project"}, "ground_state": {"method": "r²SCAN", "program": "dft", "energy_above_hull_meV_per_atom": 0, "magnetic_order": "antiferromagnetic", "kind_of_order_is_decided_in_this_method": false}, "notes_on_the_results": {"notes": ["In 10²¹ V/m², Vzz comes out as +3.04 (asymmetry 0.00) at Ce. That isn't given as a value, since the f shell may be partly filled, and this calculation can't be relied on for which of its orbitals are filled.", "By Löwdin's projections in the DFT code, Pt1's d orbitals hold 8.97 electrons, and dxy + dx²−y² − (dxz + dyz)/2 − dz² is +0.08, with z along the axis of Vzz; Pt2's d orbitals hold 9.00 electrons, and dxy + dx²−y² − (dxz + dyz)/2 − dz² is +0.15, with z along the axis of Vzz. These counts move charge from anions to cations, so they compare only between sites with like neighbours, and to about 0.03 electron. A positive imbalance makes Vzz more positive, but uneven p orbitals, which aren't counted, often outweigh it.", "The gradient at Pt1 and Pt2 is what is left of large parts that cancel.", "At Si, a coarser mesh of k-points may change the gradient by up to a quarter, or by 0.04 × 10²¹ V/m² where it is small.", "We haven't compared a gradient at Pt1 and Pt2 with measurement, so the known error doesn't cover it.", "The gradients are those of the magnetic state, whose order, uneven filling of the orbitals or slight distortion can give a site a gradient or an asymmetry that the structure's symmetry forbids. Where it makes a site's atoms differ, the largest is given. Vzz runs from −4.84 to −4.58 at Pt2 and from +2.94 to +3.04 at Ce.", "The remaining notes are on the crystal's structure and ground state.", "The magnetic order is undecided, since the lowest states are too close to rank with confidence."]}, "run_times": {"this_property": ["r²SCAN single point with electric field gradients (20 atoms, 484 k-points, spin-polarised): 2.8 min on 16 vCPUs (Intel Xeon).", "r²SCAN single point with electric field gradients on a coarser k-mesh as a check (20 atoms, 288 k-points, spin-polarised): 52 s on 16 vCPUs (Intel Xeon).", "r²SCAN single point (20 atoms, 288 k-points, spin-polarised): 2.4 min on 16 vCPUs (Intel Xeon).", "Together these used 97 vCPU-minutes."]}}